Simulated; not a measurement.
{"formula": "La2MgCu2", "space_group": "P4/mbm", "property": "electron–phonon coupling and superconductivity", "method": {"name": "Harmonic phonons and their coupling to the electrons by linear response in r²SCAN, without spin–orbit coupling, and then the isotropic Eliashberg equations, with an assumed μ* of 0.13, the conventional value (arXiv:cond-mat/9604124), which we take at the phonons' root mean square energy", "program": "dft", "known_error": "In our tests on 39 superconductors it gave 0.3 to 5.5 times the measured transition temperature, and typically 1.3 times, on 20 its λ was typically 1.5 times the value inferred from experiment, and a few metals that hardly superconduct, or don't, got transitions of up to 12 K."}, "notes": ["The mesh of phonons stands for a supercell 11 Å wide. The electrons' smearing of 0.4 eV, with which the phonons were calculated, can hide a weak charge-density wave. For the sums over the Fermi surface, the phonons and their coupling were interpolated onto a much denser mesh.", "Spin fluctuations are left out, and if they are strong here they would lower the transition, or remove it.", "Our own script gets the gap at 0 K, which is Δ and not 2Δ, from the isotropic transition by Mitrović's fit, the coherence length from that gap, and the penetration depth from λ and the plasma energy, as means over directions for a crystal without defects."], "structure": {"cell": {"a": 7.984, "c": 3.87}, "sites": [["La", "4g", 0.1725, 0.6725, 0], ["Mg", "2b", 0, 0, 0.5], ["Cu", "4h", 0.3816, 0.8816, 0.5]], "relaxed_in": "r²SCAN", "starting_structure": "a measured one from the Crystallography Open Database"}, "values": {"electron_phonon_coupling_lambda": 0.75, "lambda_by_the_element_that_moves": {"La": 0.42, "Mg": 0.07, "Cu": 0.26}, "three_lowest_branches_share_of_lambda_percent": 22, "most_strongly_coupled_share_of_the_zone_that_gives_half_of_lambda_percent": 45, "superconducting_temperature_K": 3.1, "superconducting_temperature_at_other_mu_star_K": {"0.10": 4.1, "0.16": 2.3}, "superconducting_temperature_anisotropic_K": 3.2, "superconducting_temperature_by_mcmillans_formula_K": 3.4, "superconducting_temperature_by_allen_and_dynes_formula_K": 3.5, "superconducting_gap_meV": 0.49, "gap_spread_percent": 19, "london_penetration_depth_nm": 77, "coherence_length_nm": 83, "sommerfeld_coefficient_with_phonon_enhancement_mJ_per_K2_per_mol_of_formula_units": 19, "states_of_both_spins_at_fermi_level_per_eV_per_atom": 0.92, "plasma_energy_eV": 3.4, "root_mean_square_fermi_speed_1e6_m_per_s": 0.34, "coupling_weighted_logarithmic_mean_phonon_energy_meV": 9.0, "coupling_weighted_root_mean_square_phonon_energy_meV": 11, "lambda_times_mean_square_phonon_energy_meV2": 94, "phonon_energy_below_which_half_of_lambda_lies_meV": 8.8, "highest_phonon_energy_meV": 23}, "ground_state": {"method": "r²SCAN", "program": "dft", "energy_above_hull_meV_per_atom": 0, "magnetic_order": "none"}, "notes_on_the_results": {"notes": ["The anisotropic transition temperature is from equations that let the gap vary over the Fermi surface, and follow the density of states away from the Fermi level. At a quarter of that temperature, the middle 90% of the states at the Fermi level have gaps of 0.44 to 0.53 meV, a spread of 19% of their mean.", "With an eighth of the points on the mesh for the Fermi surface, λ comes out 6% lower, and the transition 0.5 K lower. That is usually mostly the coarser mesh's own error, and no error bar. The full mesh's density of states is within 3% of the converged one. The phonons' own mesh wasn't refined. At q = (0.5, 0, 0), q = (0.5, 0, 0.5), q = (0.5, 0.5, 0) and q = (0.5, 0.5, 0.5) in the reciprocal axes of the cell that is given, where a distortion would double the primitive cell, the phonons are merely interpolated, so an instability there could be missed."]}, "run_times": {"this_property": ["r²SCAN single point, 2 runs (10 atoms): 10 s (32 k-points) and 18 s (350 k-points) on 4 vCPUs (AMD EPYC).", "r²SCAN relaxation (10 atoms, 160 k-points, 2 steps): 7 s on 16 vCPUs (AMD EPYC).", "r²SCAN DFPT electron–phonon coupling with its ground state, Boltzmann resistivity and Eliashberg equations (10 atoms, 108 k-points, 4-point q-mesh, 2,048-point fine k- and q-mesh): 26 min on 60 vCPUs (Intel Xeon).", "Together these used 26 vCPU-hours."]}}